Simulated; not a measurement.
{"formula": "C2H6N2O", "space_group": "P2_12_12_1", "property": "Bader charges", "method": {"name": "r²SCAN+rVV10, with Bader's analysis of the density", "program": "our DFT code", "known_error": "In our tests on over 100 crystals, our DFT code's and VASP's mean charges of an element differed by 0.01 e in the median, and by about 0.3 e at most, in perchlorates, where our DFT code's match a calculation with all the electrons."}, "notes": ["Sites are numbered by element in the order of the structure's list, and are given only where an element's atoms differ by 0.05 e or more.", "A Bader charge is not an oxidation state: in a salt it's usually smaller, and in an alloy it also counts how the atoms share the space.", "Our own script averages the atoms' charges, and gives any maximum of the density on a bond between two like atoms of a non-metal or metalloid to those atoms.", "The remaining notes are on the crystal's structure and ground state.", "In a crystal of molecules, the gap in r²SCAN+rVV10 was typically 35 to 45% narrower than by G₀W₀ in our tests."], "values": {"mean_charges_e": {"C": 0.6, "H": 0.29, "O": -0.85, "N": -1.05}, "charges_of_unlike_sites_e": {"C1": 1.23, "C2": -0.02, "H1": 0.49, "H2": 0.62, "H3": 0.07, "H4": 0.04, "H5": 0.05, "H6": 0.46, "N1": -1.32, "N2": -0.77}, "mean_basin_volumes_Å3": {"C": 7.9, "H": 4.4, "O": 15.8, "N": 15.1}}, "structure": {"cell": {"a": 4.953, "b": 7.721, "c": 9.24}, "sites": [["C", "4a", 0.0177, 0.0158, 0.3937], ["C", "4a", 0.2066, 0.6024, 0.0268], ["H", "4a", 0.0489, 0.663, 0.2849], ["H", "4a", 0.0492, 0.2592, 0.9276], ["H", "4a", 0.1003, 0.4438, 0.5688], ["H", "4a", 0.1972, 0.742, 0.0434], ["H", "4a", 0.1965, 0.5752, 0.9113], ["H", "4a", 0.2171, 0.0175, 0.1988], ["O", "4a", 0.1654, 0.1874, 0.8621], ["N", "4a", 0.0762, 0.0749, 0.2611], ["N", "4a", 0.1414, 0.8885, 0.458]], "relaxed_in": "r²SCAN+rVV10", "starting_structure": "a measured one from the Crystallography Open Database"}, "ground_state": {"method": "r²SCAN+rVV10", "program": "our DFT code", "energy_above_hull_meV_per_atom": 244, "magnetic_order": "none"}, "notes_on_the_results": {"notes": ["The remaining notes are on the crystal's structure and ground state.", "Its volume ends 6% smaller than in the measured structure from which it began. The calculation leaves out thermal and zero-point expansion.", "Another structure of this formula, in space group P2_1/c, made of separate C₂H₆ON₂ molecules whose atoms are bonded differently, lies 181 meV per atom below the crystal."]}, "run_times": {"this_property": ["Our DFT code, r²SCAN+rVV10 single point with Bader charges (44 atoms, 108 k-points): 46 s on 16 vCPUs (Intel Xeon)."]}}